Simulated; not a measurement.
{"formula": "Rb3FeF6", "space_group": "Fm-3m", "property": "electric field gradients and quadrupole couplings", "method": {"name": "r²SCAN+U (U = 2.5 eV on Fe)", "program": "dft", "known_error": "In our tests on 74 crystals, none a known magnet or with a U, 83 quadrupole couplings lay typically 10% from the measured ones, but small ones can be far off, and in four salts with nearly degenerate d orbitals Fe's Mössbauer splittings were mostly 1.6 to 3 times too large."}, "notes": ["The gradients are for atoms at rest. Vzz is the tensor's principal value of largest size. A site's number counts its element's sites in the structure's order.", "The gradients are those of the magnetic state, whose order, uneven filling of the orbitals or slight distortion can give a site a gradient or an asymmetry that the structure's symmetry forbids. Where it makes a site's atoms differ, the largest is given.", "The remaining notes are on the crystal's structure and ground state.", "In our tests on five chlorides and bromides, the gap in r²SCAN with a U was up to 1.5 eV too narrow. We have tested no fluoride, whose gap may be several eV too narrow.", "r²SCAN+U can choose the wrong magnetic order, or give one to a crystal that really has none."], "caution": "The crystal's structure or ground state is in some doubt; see the notes after the results.", "structure": {"cell": {"a": 9.096}, "sites": [["Rb", "4a", 0, 0, 0], ["Rb", "8c", 0.25, 0.25, 0.25], ["Fe", "4b", 0.5, 0.5, 0.5], ["F", "24e", 0.2869, 0, 0]], "relaxed_in": "r²SCAN+U (U = 2.5 eV on Fe)", "starting_structure": "a calculated one from the Materials Cloud three-dimensional crystals database, as copied in the data set Massive Atomic Diversity"}, "values": {"sites": {"Rb1": {"Vzz_1e21_V_per_m2": 0.0}, "Rb2": {"Vzz_1e21_V_per_m2": 0.0}, "Fe": {"Vzz_1e21_V_per_m2": 0.0}, "F": {"Vzz_1e21_V_per_m2": 4.81, "asymmetry": 0.0, "Vzz_axis": "along ⟨100⟩ (towards a neighbouring Fe)"}}}, "ground_state": {"method": "r²SCAN+U", "program": "dft", "energy_above_hull_meV_per_atom": 18, "magnetic_order": "antiferromagnetic", "kind_of_order_is_decided_in_this_method": false}, "notes_on_the_results": {"notes": ["Among the atoms of F, Vzz lies along 3 different directions.", "By Löwdin's projections, F's p orbital along the axis of Vzz holds 1.87 electrons, and the two across it 1.95 each on average. These counts move charge from anions to cations, so they compare only between sites with like neighbours, and to about 0.03 electron. In our tests an imbalance of under 0.2 electron followed the gradient poorly.", "The remaining notes are on the crystal's structure and ground state.", "The crystal lies 18 meV per atom above another structure of this formula, one built by analogy with a form of Na₃FeF₆, in space group P2_1/c.", "The magnetic order is undecided, since the lowest states are too close to rank with confidence.", "The gap depends on the order: in r²SCAN+U and on the same k-points, another state, with a net moment of 5.0 μB per formula unit, has a gap that is 0.16 eV narrower."]}, "run_times": {"this_property": ["r²SCAN+U single point with electric field gradients (20 atoms, 108 k-points, spin-polarised): 15 s on 16 vCPUs (AMD EPYC).", "r²SCAN+U single point (20 atoms, 108 k-points, spin-polarised): 14 s on 16 vCPUs (AMD EPYC).", "Together these used 7.7 vCPU-minutes."]}}